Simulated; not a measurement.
{"formula": "Li2AgCl3", "space_group": "Fdd2", "property": "orbital make-up of the electronic states", "method": {"name": "r²SCAN, with Löwdin's projections of the states", "program": "our DFT code", "known_error": "In our tests on 61 crystals, our DFT code and VASP agreed within 0.05 eV on a centre and 1 point on a share nine times in ten, but another choice of orbitals often changes a share by 10 to 60% of itself, and typically moves a centre by 0.1 eV, or by 0.3 for an early metal's d and 0.7 for a metal's p."}, "notes": ["Our DFT code projects the states on free atoms' orbitals, made orthogonal by Löwdin's method, and our own script averages over energy, so counts and shares are approximate.", "A shell's centre is the mean energy of the middle 80% of its filled states, over all its element's atoms, and its marks are the means around their 10% and 90% points. Its count includes its share of the bonds, so a formally empty shell has one too.", "Energies are from the valence-band top, and states are counted down to −12 eV, or −17 for Cl 3p. A shell may have gaps between its marks, so its centre is a mean and needn't be a level. Weight in a distant band can pull a mark far out, and the centre too.", "The shares of the highest filled and the lowest empty state are means over any states that are degenerate with them. Those within 0.3 eV can differ, since a flatter band nearby can outweigh that state.", "The remaining notes are on the crystal's structure and ground state.", "r²SCAN puts Cu's and Ag's filled d levels too high, so such a compound's gap is typically 1 to 2 eV too narrow, and can close."], "caution": "Some of these results are doubtful; see the notes after them.", "values": {"filled_shells": {"Ag 4d": {"electrons_per_atom": 9.9, "centre_eV": -1.42, "lower_mark_eV": -3.2, "upper_mark_eV": -0.3}, "Cl 3p": {"electrons_per_atom": 5.7, "centre_eV": -2.43, "lower_mark_eV": -3.4, "upper_mark_eV": -0.6}}, "shares_within_0.3_eV_of_the_valence_band_top_percent": {"Ag 4d": 55, "Cl 3p": 44, "the rest": 1}, "shares_within_0.3_eV_of_the_conduction_band_bottom_percent": {"Cl 3p": 8, "the rest": 92}, "shares_of_the_highest_filled_state_percent": {"Ag 4d": 51, "Cl 3p": 48, "the rest": 1}, "shares_of_the_lowest_empty_state_percent": {"Cl 3p": 5, "the rest": 95}}, "structure": {"cell": {"a": 8.006, "b": 24.004, "c": 11.123}, "sites": [["Li", "8a", 0, 0, -0.001], ["Li", "8a", 0, 0, 0.5], ["Li", "16b", 0.0005, 0.1648, 0.4983], ["Ag", "16b", 0.0063, 0.3295, 0.4966], ["Cl", "16b", 0.0016, 0.2412, 0.3637], ["Cl", "16b", 0.0159, 0.0789, 0.8746], ["Cl", "16b", 0.0183, 0.4179, 0.8815]], "relaxed_in": "r²SCAN", "starting_structure": "a calculated one from the Alexandria database"}, "ground_state": {"method": "r²SCAN", "program": "our DFT code", "energy_above_hull_meV_per_atom": 19, "magnetic_order": "none"}, "notes_on_the_results": {"notes": ["The rest of the states lies in shells that aren't named, such as most elements' outer s, or in no orbital, as between the atoms. At the conduction-band bottom it is so large that the named shells are a poor description. Most metals' empty p shells aren't projected on, so their neighbours' counts and shares take in part of that weight."]}, "run_times": {"this_property": ["Our DFT code, r²SCAN single point with density of states (24 atoms, 4×4×4 k-mesh, 9×9×9 k-mesh for the density of states): 2.7 min on 16 vCPUs (Intel Xeon)."]}}